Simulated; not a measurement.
{"film": "amorphous In–Ga oxide (In:Ga = 1:5)", "defect": "one added H", "series": "Added H atoms in amorphous In–Ga oxide (In:Ga = 1:5), from site to site", "method": "Plane-wave PAW DFT in our DFT code, at the one k-point (¼, ¼, ¼) and at the film's own fixed lattice. r²SCAN found the structures, with the middle of a smooth cutoff at 330 eV in the searches and then at 540 eV. HSE06, DD-PBE0 and HISS are single points at those structures, at 510 eV. DD-PBE0 has 1/ε∞ = 0.298 of exact exchange, by the film's calculated ε∞, and HISS is a double range-separated hybrid. An even number of electrons was relaxed without spin, and then tested for a lower magnetic state in r²SCAN, but in the hybrids only at saddles with a narrow gap. \"HSE06, relaxed\" is no single point, but has each structure converged again in HSE06. At each charge DFT relaxed starting structures about the site, and for a full shell that stayed there a learned potential proposed more. The lowest form at the site was taken, which needn't be the lowest in the cell. Where hops were searched, it then settled, step by step, into any lower minimum that it reaches with its electrons kept, either over less than 0.2 eV or, if that minimum is no hop away, by a way no higher than its lowest hop. Values are for the settled form unless they say otherwise. H was searched throughout one sphere, of radius 3.5 Å about an O, so its forms lie at different places. At +1 it's a hydroxyl. At −1 it was searched as H⁻ on metal, and separately as a hydroxyl beside two electrons that metals trap within 4.2 Å of the H, and a level takes the lower of those in each method unless it says otherwise. That second search mostly began by drawing two metals together as the O between them made way. It had no learned potential, hops or settling, so how fast its form arises is unknown, and charge 0 wasn't started from it. A formation energy has the Fermi level at the conduction edge, counts O from ½O₂ and H from ½H₂ at rest, and has Kumagai and Oba's correction for a charge's images. A level (q/q′) is the Fermi level at which those charges tie. Levels are counted from the same method's conduction edge in the perfect cell, with its atoms at rest, so a negative one is in the gap and a positive one in the band. That edge is at Γ, from a 2×2×2 mesh. Electrons that spread over more than a quarter of the atoms are the band's, and give no value. Atoms' shares and charges, lengths and harmonic wavenumbers are r²SCAN's. A free energy adds the ideal gas and three modes for each atom that comes or goes, and no other change in the film's vibrations or edges. To see whether the glass itself had relaxed, each full shell's form was undone, with any missing O put back in the best of up to 25 holes. A form one hop away wasn't, and may include such a gain. It's the end of one of the lowest few hops, and others may end lower. In, Ga and Zn count as bonded to O within 2.65, 2.35 and 2.5 Å, and to H within 2.45, 2.2 and 2.25. A bond to O is broken or made if it passes that by 0.15 Å on both sides. Coordinates are in Å from the O, the vacant site, the H or the middle of two H.", "film's_making": "The film is modelled by 8 cubic, periodic and stoichiometric cells of 180 atoms, with no surface and no hydrogen of their own. A learned potential cooled each from a melt, at 10 K/ps from 1,900 to 700 K, at no pressure. r²SCAN relaxed the cells to zero pressure, though a cube keeps a shear stress of about 1 GPa, and aged them: it put a vacancy (neutral, and +2) or a proton at each O, or a hydride beside each metal atom, relaxed, undid that and relaxed again, and kept any form that was over 0.04 eV lower with no O–O or metal–metal bond. A wider search can still find lower ones. A sputtered or ALD film isn't made so, and its structure may differ.", "known_errors": "At 34 sites r²SCAN's search was repeated with twice the effort and another seed. Of their 60 forms, 49 kept their energy within 0.05 eV. Seven came out lower, by up to 0.4 eV (about 30% of r²SCAN's gap), and four higher, by up to 0.75. Forms in five compositions were relaxed again in cells eight times as large, in r²SCAN at the lower cutoff and with no new search. Some bare vacancies then gave their electrons to the band, and fell by 0.4 to 1.5 eV (30% of r²SCAN's gap or more), so the small cell can hold forms that a film wouldn't. They were all three neutral ones whose filled level lay within 0.3 eV of the conduction edge, three of 13 from there to 0.7, and seven of nine at +1 within 0.6, but none of 13 deeper forms. With electrons kept at the defect, 39 levels moved by 0.05 eV (root mean square; 4% of that gap), and 81 formation energies by 0.06, but 20 others, in which more than five atoms move over 0.5 Å, by 0.18 (15%). At the same structures, 16 r²SCAN levels differed in VASP by 0.04 eV, and 40 formation energies by 0.07 (root mean squares; 3 and 5% of the gap). From each method's conduction edge, 29 levels lay on average 0.57 eV higher in r²SCAN than in the RPA with G₀W₀'s edge, and 0.40 higher in HSE06 (19 and 14% of G₀W₀'s gap). DD-PBE0's and HISS's differed from the RPA's by 2 and 5% of it (root mean squares), though their gaps are 17% wider. Those tests were made before the hydroxyl was searched at −1. With about twice the starts its energy stayed within 0.05 eV at 17 of 24 sites, fell at six, by up to 0.3 eV (about 25% of r²SCAN's gap), and rose at one, by 0.4. A site then also starts from the whole cell's other minima, which lowered about one in eight, by a median of 0.3 eV and up to 1.2. Others may be missed by as much. In cells eight times as large, 20 forms with two electrons trapped beside one H were relaxed again too. Five of the nine whose filled level lay over r²SCAN's conduction edge or within 0.3 eV of it gave them to the band, but none of 11 deeper ones. With their electrons kept, their levels moved by 0.05 eV (root mean square; 3% of r²SCAN's gap). With the hydroxyl, 13 r²SCAN levels differed in VASP by 0.02 eV (2% of the gap), and 11 lay on average 0.57 eV over the RPA's, HSE06's 0.36 over, DD-PBE0's 0.04 under and HISS's 0.06 over (19, 12, 1 and 2% of G₀W₀'s gap). The correction for images puts its whole charge at the H, which by a model of two point charges lowers its level by about 0.02 eV.", "lab_check": "We found no measured thermodynamic level or formation energy of this defect in an amorphous film, so those and their trends with composition are unchecked. r²SCAN and HSE06 make H a shallow donor in crystalline ZnO, In₂O₃ and β-Ga₂O₃, as H or muonium is observed to be, while DD-PBE0 and HISS put its (+1/−1) level 0.3 eV under β-Ga₂O₃'s conduction edge. In dense amorphous InGaZnO₄ each method makes the lowest H⁺ stabler than the lowest H⁻ up to the conduction edge, in all eight cells, and in HSE06 no neutral atom was stable at any of 58 sites, as measured carriers and muons imply. A hydroxyl beside two trapped electrons, which was searched after that check, is stabler than the cell's lowest H⁺ at the edge in one of them in DD-PBE0 and HISS, and in none in r²SCAN or HSE06. With no bar set, H⁻'s filled level there (at the 50 or so sites where it stood out from the valence band) was on average 27% shallower in HSE06 than a measured state that grows with H but may be OH's, and 3 to 6% deeper in HISS and DD-PBE0. Five of hydrogen's harmonic wavenumbers in crystalline ZnO and In₂O₃ were 5.3% from measured ones in r²SCAN (root mean square, with the stretches' anharmonicity taken out), which just misses our bar of 5%. HSE06's gap of amorphous InGaZnO₄ is 21% under measured ones, and DD-PBE0's and HISS's are 8 to 9% over.", "cell": {"atoms": "In12 Ga60 O108", "side_Å": 13.06, "film's_density_g/cm³": 5.5}, "site": "cell 3, site 151, an O that was chosen at random, apart from its cell's others", "cell's_gap_eV": {"r²SCAN": 2.07, "HSE06": 3.22, "DD-PBE0": 4.42, "HISS": 4.27, "HSE06, relaxed": 3.26}, "calculated_static_permittivity_in_the_correction": 11.8, "charges": [{"charge": "+1", "starting_structures": "62, of which 16 went to another place or bonding", "hydrogen_is": "a hydroxyl", "hydrogen": [{"nearest_O_Å": 0.987, "next_O_Å": 1.71, "between_those_O_Å": 2.67, "nearest_O's_metals": "Ga at 1.84 Å (4 O), In at 2.15 Å (6 O)", "Bader_charge_e": 0.61}], "from_the_chosen_site_Å": 3.06, "film's_change": {"furthest_move": "O by 0.73 Å", "move_over_0.5_Å": "1 O and 1 Ga", "bonds_broken": "1 Ga–O", "bonds_made": "1 Ga–O"}, "atoms_within_3.5_Å_xyz": "H 0.00 0.00 0.00; O -0.31 -0.81 0.47; O 0.22 1.62 -0.51; Ga -1.45 -1.35 -0.86; Ga 1.84 1.69 0.46; In -0.23 -0.22 2.54; O -0.26 -1.36 -2.29; O -2.25 0.15 -1.56; O 1.73 0.75 2.00; Ga -1.20 2.48 0.45; O -1.44 1.43 1.97; O 2.97 0.40 -0.25; Ga 2.62 -0.87 1.23; Ga 0.59 2.32 -2.25; O 1.28 -1.77 2.45; O 2.36 -2.44 0.30", "H's_wavenumbers_cm⁻¹": [3287, 1289, 769], "formation_energy_eV": {"r²SCAN": -0.23, "HSE06": 0.01, "DD-PBE0": 0.51, "HISS": 0.43, "HSE06, relaxed": 0.04}, "of_which_the_images'_correction_in_r²SCAN_eV": 0.13, "a_lower_form_one_hop_away": {"hop": "the proton moves to another O", "barrier_in_r²SCAN_eV": 0.67, "formation_energy_eV": {"r²SCAN": -0.34, "HSE06": -0.08, "DD-PBE0": 0.42, "HISS": 0.35, "HSE06, relaxed": -0.05}}, "to_add_for_a_free_energy_eV": {"for its H, against 0.05 bar of H₂": {"100 °C": 0.45}}}, {"charge": "0", "searched_without": "any start from the hydroxyl beside trapped electrons, which with one electron may be a form too, and the lowest", "starting_structures": "2, of which 2 gave electrons to the conduction band", "no_form": "r²SCAN found none here, and the hybrids weren't tried."}, {"charge": "−1", "searched_as": "H⁻ on metal", "starting_structures": "45, of which 9 went to another place or bonding and 1 gave electrons to the conduction band", "hydrogen_is": "H on metal", "hydrogen": [{"nearest_O_Å": 2.472, "its_metals": "Ga at 1.54 Å (4 O)", "Bader_charge_e": -0.38}], "from_the_chosen_site_Å": 3.15, "film's_change": {"furthest_move": "Ga by 0.63 Å", "move_over_0.5_Å": "1 Ga and 1 O", "bonds_broken": "1 Ga–O", "bonds_made": "3 Ga–O"}, "atoms_within_3.5_Å_xyz": "H 0.00 0.00 0.00; Ga -1.25 0.62 -0.64; Ga 1.37 -0.19 1.80; O 0.56 -1.84 1.55; O 2.26 0.86 0.61; O -0.91 -0.13 -2.38; O -1.26 2.00 1.00; O 2.03 -1.11 -1.54; Ga 0.93 -0.24 -2.71; O -1.89 -1.10 2.00; O -3.02 0.11 -0.36; O 0.23 0.68 3.04; O -1.64 2.29 -1.54; Ga 3.07 0.52 -1.03; In -1.83 0.84 2.76", "H's_wavenumbers_cm⁻¹": [2005, 811, 518], "highest_filled_Kohn–Sham_level_with_over_8%_on_H,_where_near_or_over_the_valence_edge_eV": {"r²SCAN": -1.7, "HSE06": -2.68, "DD-PBE0": -3.83, "HISS": -3.57, "HSE06, relaxed": -2.68}, "formation_energy_eV": {"r²SCAN": 0.74, "HSE06": 0.62, "DD-PBE0": 0.14, "HISS": 0.35, "HSE06, relaxed": 0.59}, "of_which_the_images'_correction_in_r²SCAN_eV": 0.08, "to_add_for_a_free_energy_eV": {"for its H, against 0.05 bar of H₂": {"100 °C": 0.32}}}, {"charge": "−1", "searched_as": "a hydroxyl beside two trapped electrons", "starting_structures": "99, of which 18 gave electrons to the conduction band, 12 went to another place or bonding and 10 trapped their charge elsewhere in the film", "hydrogen_is": "a hydroxyl", "hydrogen": [{"nearest_O_Å": 0.979, "next_O_Å": 1.77, "between_those_O_Å": 2.56, "nearest_O's_metals": "Ga at 2.02 Å (5 O), In at 2.11 Å (5 O)", "Bader_charge_e": 0.61}], "trapped_electrons": {"of_the_highest_filled_level": "Ga with 3 O has 21% (and gains 0.64 e), Ga with 3 O has 18% (and gains 0.55 e)", "closest_of_those_metals": "Ga–Ga at 2.48 Å, against 3.31 in the perfect film"}, "from_the_chosen_site_Å": 1.75, "film's_change": {"furthest_move": "O by 1.62 Å", "move_over_0.5_Å": "1 O and 1 Ga", "bonds_broken": "1 Ga–O", "bonds_made": "1 Ga–O"}, "atoms_within_3.5_Å_xyz": "H 0.00 0.00 0.00; O 0.66 0.17 -0.71; O -0.06 0.26 1.75; Ga 1.71 1.03 1.36; O -1.43 1.53 -1.26; Ga 0.46 2.11 -1.21; In 1.17 -1.67 -1.60; O -0.93 -1.53 -2.07; O 0.88 2.59 0.53; Ga -1.65 0.14 -2.48; Ga -1.37 1.45 2.31; O 1.48 -2.88 0.14; O -0.99 -2.48 2.04; Ga -0.59 -1.08 3.14", "H's_wavenumbers_cm⁻¹": [3450, 1151, 738], "trapped_electrons'_Kohn–Sham_level_eV": {"r²SCAN": -1.4, "HSE06": -2.17, "DD-PBE0": -3.26, "HISS": -2.89, "HSE06, relaxed": -2.17}, "formation_energy_eV": {"r²SCAN": 0.53, "HSE06": 0.34, "DD-PBE0": -0.12, "HISS": 0.09, "HSE06, relaxed": 0.32}, "of_which_the_images'_correction_in_r²SCAN_eV": 0.1, "to_add_for_a_free_energy_eV": {"for its H, against 0.05 bar of H₂": {"100 °C": 0.45}}, "relaxed_at_+1,_in_r²SCAN_at_the_lower_cutoff": {"over_the_form_given_at_+1_eV": 1.11, "film's_furthest_atom_from_its_first_place_Å": 1.22}}], "level_(+1/−1)_from_the_conduction_edge_eV": {"r²SCAN": 0.38, "HSE06": 0.17, "DD-PBE0": -0.31, "HISS": -0.17, "HSE06, relaxed": 0.14}, "that_level_with_each_form_at_−1_eV": {"searched as H⁻ on metal": {"r²SCAN": 0.49, "HSE06": 0.3, "DD-PBE0": -0.18, "HISS": -0.04, "HSE06, relaxed": 0.28}, "searched as a hydroxyl beside two trapped electrons": {"r²SCAN": 0.38, "HSE06": 0.17, "DD-PBE0": -0.31, "HISS": -0.17, "HSE06, relaxed": 0.14}}, "that_level_with_the_lower_forms_one_hop_away_eV": {"r²SCAN": 0.44, "HSE06": 0.21, "DD-PBE0": -0.27, "HISS": -0.13, "HSE06, relaxed": 0.18}, "stable_charge_at_the_conduction_edge,_before_any_hop": {"r²SCAN": "+1", "HSE06": "+1", "DD-PBE0": "−1", "HISS": "−1", "HSE06, relaxed": "+1"}, "those_methods_agree_on_it": false, "note_on_the_runs": "A run of rough relaxations has up to four, with the time of all and the steps of the longest.", "run_times": ["rough r²SCAN relaxations of a search, in our DFT code, 62 runs (180 to 181 atoms): 92 to 3,761 s each on 4 vCPUs (AMD EPYC, Intel Xeon).", "relaxations with a learned potential, and not DFT, 2 runs (181 atoms): 5 to 6 s each on one shared H100.", "r²SCAN relaxation and single point, in our DFT code, 4 runs (180 to 181 atoms): 192 to 548 s each on 8 vCPUs (AMD EPYC, Intel Xeon).", "single points in HSE06, DD-PBE0, HISS, with the search for lower states, in our DFT code, 4 runs (180 to 181 atoms): 43 to 75 s each on one H100.", "HSE06 relaxation and single point, in our DFT code, 4 runs (180 to 181 atoms): 23 to 33 s each on one H100.", "r²SCAN force constants by finite differences, in our DFT code, 3 runs (181 atoms): 411 to 1,073 s each on 8 vCPUs (AMD EPYC, Intel Xeon).", "the molecule H₂ in each method, in our DFT code (2 atoms): 52 s on one H200.", "single points in r²SCAN, HSE06, DD-PBE0, HISS, with the search for lower states, in our DFT code (180 atoms): 137 s on one H100.", "single points in HSE06, with the search for lower states, in our DFT code (180 atoms): 44 s on one H100."]}